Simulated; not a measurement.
{"series": "Hf0.5Zr0.5O2 with n Gd on cation sites and n Ta on cation sites, in a cell of 32 formula units, stress-free", "what_changes": "the number n", "about": "These values are gathered from the members' own records, and the series may have further members that aren't given here. A pair of members is compared in the methods that have both. The methods disagree on it if two put it in opposite orders, each by more than any stated margin, and it's otherwise too close to tell if one is within that margin. Signs are counted likewise. A percentage is null where the mean size is within the margin. Agreement between methods doesn't show that they're right.", "quantities": [{"quantity": "the monoclinic (P2₁/c) phase's energy over the polar phase's, in meV per formula unit", "methods_and_checks": ["DFT, from structures that the learned potential PET-MAD proposed. Each semilocal functional has its own relaxations, and any other method is a single point on those of r²SCAN+rVV10. The nearest checks against measurements follow, for r²SCAN+rVV10. The tetragonal phase's energy over the monoclinic's at 0 K, against the heats of that change in hot HfO2 and ZrO2: 28% too high on 2 values (mark 30%); the change is 98% off. This missed our marks. Whether the dopants with which one lab found a high remanent polarisation (Y, La, Sr, Ba, Nd, Sm and Er) favour polar over monoclinic HfO2, at 6.25%, more than those with a low one (Al, Ga, In, Mg, Co and Ni): 42 of 42 pairs go the right way. This met our marks. The order within either group wasn't tested. Which way HfO2's phases move with more Y, Sr, Ba, Mg or Ce, against experiment: 5 of 6 go the right way. This met our marks. The wrong one is Mg's."], "members": [{"member": "n = 0 (Hf16Zr16O64)", "r²SCAN+rVV10": -38.9, "r²SCAN": -55.7, "PBEsol": -56.4, "LDA": -44.2, "HSE06": -65.6}, {"member": "n = 1 (Hf15Zr15GdTaO64)", "r²SCAN+rVV10": -34.4, "r²SCAN": -50.7, "PBEsol": -52.0, "LDA": -40.1, "HSE06": -60.0}, {"member": "n = 2 (Hf14Zr14Gd2Ta2O64)", "r²SCAN+rVV10": -29.7, "r²SCAN": -46.4, "PBEsol": -47.7, "LDA": -35.4, "HSE06": -55.9}, {"member": "n = 4 (Hf12Zr12Gd4Ta4O64)", "r²SCAN+rVV10": -16.4, "r²SCAN": -31.4, "PBEsol": -34.9, "LDA": -23.1, "HSE06": -39.6}], "agreement": {"margin": 2.0, "all methods": {"on_each_member's_sign": {"agree": 4, "disagree": 0}, "on_each_pair's_order": {"agree": 6, "disagree": 0}}, "r²SCAN against r²SCAN+rVV10": {"on_each_member's_sign": {"agree": 4, "disagree": 0}, "on_each_pair's_order": {"agree": 6, "disagree": 0}, "mean_difference": -16.2, "mean_absolute_difference_as_percent_of_the_mean_size": 54.3, "mean_absolute_difference_in_changes_between_members_as_percent_of_their_mean_size": 8.0}, "PBEsol against r²SCAN+rVV10": {"on_each_member's_sign": {"agree": 4, "disagree": 0}, "on_each_pair's_order": {"agree": 6, "disagree": 0}, "mean_difference": -17.9, "mean_absolute_difference_as_percent_of_the_mean_size": 60.0, "mean_absolute_difference_in_changes_between_members_as_percent_of_their_mean_size": 4.7}, "LDA against r²SCAN+rVV10": {"on_each_member's_sign": {"agree": 4, "disagree": 0}, "on_each_pair's_order": {"agree": 6, "disagree": 0}, "mean_difference": -5.85, "mean_absolute_difference_as_percent_of_the_mean_size": 19.6, "mean_absolute_difference_in_changes_between_members_as_percent_of_their_mean_size": 5.8}, "HSE06 against r²SCAN+rVV10": {"on_each_member's_sign": {"agree": 4, "disagree": 0}, "on_each_pair's_order": {"agree": 6, "disagree": 0}, "mean_difference": -25.4, "mean_absolute_difference_as_percent_of_the_mean_size": 85.2, "mean_absolute_difference_in_changes_between_members_as_percent_of_their_mean_size": 15.4}}}, {"quantity": "the tetragonal (P4₂/nmc) phase's energy over the polar phase's, in meV per formula unit", "methods_and_checks": ["DFT, from structures that the learned potential PET-MAD proposed. Each semilocal functional has its own relaxations, and any other method is a single point on those of r²SCAN+rVV10. The nearest checks against measurements follow, for r²SCAN+rVV10. The tetragonal phase's energy over the monoclinic's at 0 K, against the heats of that change in hot HfO2 and ZrO2: 28% too high on 2 values (mark 30%); the change is 98% off. This missed our marks. Whether the dopants with which one lab found a high remanent polarisation (Y, La, Sr, Ba, Nd, Sm and Er) favour polar over monoclinic HfO2, at 6.25%, more than those with a low one (Al, Ga, In, Mg, Co and Ni): 42 of 42 pairs go the right way. This met our marks. The order within either group wasn't tested. Which way HfO2's phases move with more Y, Sr, Ba, Mg or Ce, against experiment: 5 of 6 go the right way. This met our marks. The wrong one is Mg's."], "members": [{"member": "n = 0 (Hf16Zr16O64)", "r²SCAN+rVV10": 53.9, "r²SCAN": 56.4, "PBEsol": 50.5, "LDA": 39.2, "HSE06": 54.2}, {"member": "n = 1 (Hf15Zr15GdTaO64)", "r²SCAN+rVV10": 47.8, "r²SCAN": 49.6, "PBEsol": 45.2, "LDA": 34.4, "HSE06": 48.0}, {"member": "n = 2 (Hf14Zr14Gd2Ta2O64)", "note": "Its own record lists a doubt. Of the Hf and Zr that could have eight bonds in the tetragonal cell, fewer keep them in r²SCAN (68%) than in r²SCAN+rVV10 (100%). So that cell has distorted there, and part of the difference between the functionals is one of structure.", "r²SCAN+rVV10": 34.1, "PBEsol": 33.1, "LDA": 22.1, "HSE06": 34.3}, {"member": "n = 4 (Hf12Zr12Gd4Ta4O64)", "r²SCAN+rVV10": -5.9, "r²SCAN": -5.0, "PBEsol": -3.4, "LDA": -10.4, "HSE06": -6.8}]}, {"quantity": "the polar phase's gap, in eV", "methods_and_checks": ["DFT, from structures that the learned potential PET-MAD proposed. Each semilocal functional has its own relaxations, and any other method is a single point on those of r²SCAN+rVV10. The gap counts a defect's level. The nearest checks against measurements follow. The HSE06 gap, against a film of Hf0.5Zr0.5O2: 6% too high on 1 value (mark 10%). This met our marks."], "members": [{"member": "n = 0 (Hf16Zr16O64)", "r²SCAN+rVV10": 4.58, "r²SCAN": 4.58, "PBEsol": 4.03, "LDA": 4.05, "HSE06": 5.72}, {"member": "n = 1 (Hf15Zr15GdTaO64)", "r²SCAN+rVV10": 4.2, "r²SCAN": 4.21, "PBEsol": 3.7, "LDA": 3.69, "HSE06": 5.34}, {"member": "n = 2 (Hf14Zr14Gd2Ta2O64)", "r²SCAN+rVV10": 4.19, "r²SCAN": 4.19, "PBEsol": 3.68, "LDA": 3.68, "HSE06": 5.33}, {"member": "n = 4 (Hf12Zr12Gd4Ta4O64)", "r²SCAN+rVV10": 4.07, "r²SCAN": 4.09, "PBEsol": 3.57, "LDA": 3.56, "HSE06": 5.19}], "agreement": {"margin": 0.03, "all methods": {"on_each_member's_sign": {"agree": 4, "disagree": 0}, "on_each_pair's_order": {"agree": 5, "disagree": 0, "too_close_to_tell": 1}}, "r²SCAN against r²SCAN+rVV10": {"on_each_member's_sign": {"agree": 4, "disagree": 0}, "on_each_pair's_order": {"agree": 5, "disagree": 0, "too_close_to_tell": 1}, "mean_difference": 0.0075, "mean_absolute_difference_as_percent_of_the_mean_size": 0.2, "mean_absolute_difference_in_changes_between_members_as_percent_of_their_mean_size": 4.5}, "PBEsol against r²SCAN+rVV10": {"on_each_member's_sign": {"agree": 4, "disagree": 0}, "on_each_pair's_order": {"agree": 5, "disagree": 0, "too_close_to_tell": 1}, "mean_difference": -0.515, "mean_absolute_difference_as_percent_of_the_mean_size": 12.1, "mean_absolute_difference_in_changes_between_members_as_percent_of_their_mean_size": 10.4}, "LDA against r²SCAN+rVV10": {"on_each_member's_sign": {"agree": 4, "disagree": 0}, "on_each_pair's_order": {"agree": 5, "disagree": 0, "too_close_to_tell": 1}, "mean_difference": -0.515, "mean_absolute_difference_as_percent_of_the_mean_size": 12.1, "mean_absolute_difference_in_changes_between_members_as_percent_of_their_mean_size": 3.9}, "HSE06 against r²SCAN+rVV10": {"on_each_member's_sign": {"agree": 4, "disagree": 0}, "on_each_pair's_order": {"agree": 5, "disagree": 0, "too_close_to_tell": 1}, "mean_difference": 1.13, "mean_absolute_difference_as_percent_of_the_mean_size": 26.6, "mean_absolute_difference_in_changes_between_members_as_percent_of_their_mean_size": 3.9}}}, {"quantity": "the barrier to uniform reversal by the tetragonal structure, in meV per formula unit", "methods_and_checks": ["DFT, from structures that the learned potential PET-MAD proposed. Each semilocal functional has its own relaxations, and any other method is a single point on those of r²SCAN+rVV10. A barrier is its top over the starting state, so it leaves out the larger climb from any lower structure on the way. Barriers have no measured values. The nearest checks against measurements follow, for r²SCAN+rVV10. The steepest slope of a uniform reversal's energy against its polarisation, on the route where it's least, against the coercive fields along c of (111) HfO2 films with Ce, Y or Zr: 7.7 times as large on 5 values (mark 50%). This missed our marks. Films switch by nuclei and moving walls."], "members": [{"member": "n = 0 (Hf16Zr16O64)", "r²SCAN+rVV10": 62.2, "r²SCAN": 61.1, "PBEsol": 59.2, "LDA": 56.9, "HSE06": 59.4}, {"member": "n = 1 (Hf15Zr15GdTaO64)", "r²SCAN+rVV10": 57.1, "r²SCAN": 56.0, "PBEsol": 54.0, "LDA": 51.8, "HSE06": 54.5}, {"member": "n = 2 (Hf14Zr14Gd2Ta2O64)", "note": "Its own record lists a doubt. The free path reaches the same state as the route by the tetragonal structure over a lower top whose rows are also in step, so that band's barrier may be only an upper bound. The rest of the free path needn't be uniform, though.", "r²SCAN": 52.1, "PBEsol": 48.2, "LDA": 43.1, "HSE06": 47.4}, {"member": "n = 4 (Hf12Zr12Gd4Ta4O64)", "r²SCAN+rVV10": 36.6, "r²SCAN": 33.2, "PBEsol": 36.5, "LDA": 37.2, "HSE06": 32.9}]}, {"quantity": "the barrier to uniform reversal across the cation planes, in meV per formula unit", "methods_and_checks": ["DFT, from structures that the learned potential PET-MAD proposed. Each semilocal functional has its own relaxations, and any other method is a single point on those of r²SCAN+rVV10. A barrier is its top over the starting state, so it leaves out the larger climb from any lower structure on the way. Barriers have no measured values. The nearest checks against measurements follow, for r²SCAN+rVV10. The steepest slope of a uniform reversal's energy against its polarisation, on the route where it's least, against the coercive fields along c of (111) HfO2 films with Ce, Y or Zr: 7.7 times as large on 5 values (mark 50%). This missed our marks. Films switch by nuclei and moving walls."], "members": [{"member": "n = 0 (Hf16Zr16O64)", "r²SCAN+rVV10": 148.2, "r²SCAN": 161.8, "PBEsol": 152.4, "LDA": 148.3, "HSE06": 181.5}, {"member": "n = 1 (Hf15Zr15GdTaO64)", "r²SCAN+rVV10": 145.7, "r²SCAN": 159.0, "PBEsol": 148.6, "LDA": 144.1, "HSE06": 178.2}, {"member": "n = 2 (Hf14Zr14Gd2Ta2O64)", "r²SCAN+rVV10": 140.5, "r²SCAN": 152.8, "PBEsol": 143.4, "LDA": 140.6, "HSE06": 171.8}, {"member": "n = 4 (Hf12Zr12Gd4Ta4O64)", "r²SCAN+rVV10": 127.5, "r²SCAN": 138.6, "PBEsol": 130.1, "LDA": 128.5, "HSE06": 156.2}], "agreement": {"margin": 2.0, "all methods": {"on_each_member's_sign": {"agree": 4, "disagree": 0}, "on_each_pair's_order": {"agree": 6, "disagree": 0}}, "r²SCAN against r²SCAN+rVV10": {"on_each_member's_sign": {"agree": 4, "disagree": 0}, "on_each_pair's_order": {"agree": 6, "disagree": 0}, "mean_difference": 12.6, "mean_absolute_difference_as_percent_of_the_mean_size": 9.0, "mean_absolute_difference_in_changes_between_members_as_percent_of_their_mean_size": 12.6}, "PBEsol against r²SCAN+rVV10": {"on_each_member's_sign": {"agree": 4, "disagree": 0}, "on_each_pair's_order": {"agree": 6, "disagree": 0}, "mean_difference": 3.15, "mean_absolute_difference_as_percent_of_the_mean_size": 2.2, "mean_absolute_difference_in_changes_between_members_as_percent_of_their_mean_size": 7.1}, "LDA against r²SCAN+rVV10": {"on_each_member's_sign": {"agree": 4, "disagree": 0}, "on_each_pair's_order": {"agree": 6, "disagree": 0}, "mean_difference": -0.1, "mean_absolute_difference_as_percent_of_the_mean_size": 0.5, "mean_absolute_difference_in_changes_between_members_as_percent_of_their_mean_size": 11.6}, "HSE06 against r²SCAN+rVV10": {"on_each_member's_sign": {"agree": 4, "disagree": 0}, "on_each_pair's_order": {"agree": 6, "disagree": 0}, "mean_difference": 31.5, "mean_absolute_difference_as_percent_of_the_mean_size": 22.4, "mean_absolute_difference_in_changes_between_members_as_percent_of_their_mean_size": 22.3}}}, {"quantity": "the barrier on the lowest free path found, in meV per formula unit", "methods_and_checks": ["DFT, from structures that the learned potential PET-MAD proposed. Each semilocal functional has its own relaxations, and any other method is a single point on those of r²SCAN+rVV10. A barrier is its top over the starting state, so it leaves out the larger climb from any lower structure on the way. On a free path the rows of atoms needn't reverse in step, so its barrier depends on the cell's size. The main method is r²SCAN+rVV10. The other methods have only the saddle that is highest in the main one. Barriers have no measured values. The nearest checks against measurements follow, for r²SCAN+rVV10. The steepest slope of a uniform reversal's energy against its polarisation, on the route where it's least, against the coercive fields along c of (111) HfO2 films with Ce, Y or Zr: 7.7 times as large on 5 values (mark 50%). This missed our marks. Films switch by nuclei and moving walls."], "members": [{"member": "n = 0 (Hf16Zr16O64)", "r²SCAN+rVV10": 56.8, "r²SCAN": 61.4, "PBEsol": 56.3, "LDA": 55.9}, {"member": "n = 1 (Hf15Zr15GdTaO64)", "r²SCAN+rVV10": 51.1, "r²SCAN": 51.3, "PBEsol": 48.6, "LDA": 43.0, "HSE06": 49.9}, {"member": "n = 2 (Hf14Zr14Gd2Ta2O64)", "note": "Its rows are in step at its top.", "r²SCAN+rVV10": 43.9, "r²SCAN": 42.4, "PBEsol": 42.4, "LDA": 39.9, "HSE06": 41.4}, {"member": "n = 4 (Hf12Zr12Gd4Ta4O64)", "note": "Its own record lists a doubt. On the free path HSE06 has only a point at the r²SCAN+rVV10 top, and is much lower there. Its own top may lie elsewhere on that path and be higher. r²SCAN+rVV10 found no saddle near the free path's top, which was only relaxed across PET-MAD's path, and wasn't relaxed in other functionals. The free path's top lies at 1.25 eV a cell in PET-MAD and 0.69 in r²SCAN+rVV10, where an atom has moved 0.77 Å from the path. So the search is a poor guide here, and it wasn't tested that this saddle still joins the two states.", "HSE06": 12.7}]}, {"quantity": "the polarisation that reverses by the tetragonal structure, in μC/cm²", "methods_and_checks": ["DFT, from structures that the learned potential PET-MAD proposed. Each semilocal functional has its own relaxations, and any other method is a single point on those of r²SCAN+rVV10. The nearest checks against measurements follow, for r²SCAN+rVV10. The polarisation by the tetragonal route, against spontaneous ones inferred from Y-doped HfO2 films: 12% off on 3 values (mark 20%). This met our marks. That polarisation, against √3 times the remanent one of (111) HfO2 films with Ce, Y or Zr: 2.1 times as large on 5 values (mark 20%); the changes are 46% off; 2 of 2 go the right way. This missed our marks. A remanent value counts only the part of a film that is polar and switches."], "members": [{"member": "n = 0 (Hf16Zr16O64)", "r²SCAN+rVV10": 53.8, "r²SCAN": 52.0, "PBEsol": 54.5, "LDA": 56.7}, {"member": "n = 1 (Hf15Zr15GdTaO64)", "r²SCAN+rVV10": 53.6, "r²SCAN": 51.4, "PBEsol": 54.0, "LDA": 56.3}, {"member": "n = 2 (Hf14Zr14Gd2Ta2O64)", "r²SCAN+rVV10": 53.1, "r²SCAN": 50.9, "PBEsol": 53.6, "LDA": 55.8}, {"member": "n = 4 (Hf12Zr12Gd4Ta4O64)", "r²SCAN+rVV10": 52.5, "r²SCAN": 49.7, "PBEsol": 52.9, "LDA": 55.4}], "agreement": {"margin": 0.3, "all methods": {"on_each_member's_sign": {"agree": 4, "disagree": 0}, "on_each_pair's_order": {"agree": 5, "disagree": 0, "too_close_to_tell": 1}}, "r²SCAN against r²SCAN+rVV10": {"on_each_member's_sign": {"agree": 4, "disagree": 0}, "on_each_pair's_order": {"agree": 5, "disagree": 0, "too_close_to_tell": 1}, "mean_difference": -2.25, "mean_absolute_difference_as_percent_of_the_mean_size": 4.2, "mean_absolute_difference_in_changes_between_members_as_percent_of_their_mean_size": 68.2}, "PBEsol against r²SCAN+rVV10": {"on_each_member's_sign": {"agree": 4, "disagree": 0}, "on_each_pair's_order": {"agree": 5, "disagree": 0, "too_close_to_tell": 1}, "mean_difference": 0.5, "mean_absolute_difference_as_percent_of_the_mean_size": 0.9, "mean_absolute_difference_in_changes_between_members_as_percent_of_their_mean_size": 22.7}, "LDA against r²SCAN+rVV10": {"on_each_member's_sign": {"agree": 4, "disagree": 0}, "on_each_pair's_order": {"agree": 5, "disagree": 0, "too_close_to_tell": 1}, "mean_difference": 2.8, "mean_absolute_difference_as_percent_of_the_mean_size": 5.3, "mean_absolute_difference_in_changes_between_members_as_percent_of_their_mean_size": 18.2}}}, {"quantity": "the polarisation that reverses across the cation planes, in μC/cm²", "methods_and_checks": ["DFT, from structures that the learned potential PET-MAD proposed. Each semilocal functional has its own relaxations, and any other method is a single point on those of r²SCAN+rVV10. The nearest checks against measurements follow, for r²SCAN+rVV10. The polarisation by the tetragonal route, against spontaneous ones inferred from Y-doped HfO2 films: 12% off on 3 values (mark 20%). This met our marks. That polarisation, against √3 times the remanent one of (111) HfO2 films with Ce, Y or Zr: 2.1 times as large on 5 values (mark 20%); the changes are 46% off; 2 of 2 go the right way. This missed our marks. A remanent value counts only the part of a film that is polar and switches."], "members": [{"member": "n = 0 (Hf16Zr16O64)", "r²SCAN+rVV10": 67.3, "r²SCAN": 68.5, "PBEsol": 67.0, "LDA": 66.7}, {"member": "n = 1 (Hf15Zr15GdTaO64)", "r²SCAN+rVV10": 67.1, "r²SCAN": 68.7, "PBEsol": 67.0, "LDA": 66.7}, {"member": "n = 2 (Hf14Zr14Gd2Ta2O64)", "r²SCAN+rVV10": 67.0, "r²SCAN": 68.6, "PBEsol": 66.9, "LDA": 66.7}, {"member": "n = 4 (Hf12Zr12Gd4Ta4O64)", "r²SCAN+rVV10": 66.9, "r²SCAN": 68.9, "PBEsol": 66.9, "LDA": 66.5}], "agreement": {"margin": 0.3, "all methods": {"on_each_member's_sign": {"agree": 4, "disagree": 0}, "on_each_pair's_order": {"agree": 0, "disagree": 1, "too_close_to_tell": 5}}, "r²SCAN against r²SCAN+rVV10": {"on_each_member's_sign": {"agree": 4, "disagree": 0}, "on_each_pair's_order": {"agree": 0, "disagree": 1, "too_close_to_tell": 5}, "mean_difference": 1.6, "mean_absolute_difference_as_percent_of_the_mean_size": 2.4, "mean_absolute_difference_in_changes_between_members_as_percent_of_their_mean_size": null}, "PBEsol against r²SCAN+rVV10": {"on_each_member's_sign": {"agree": 4, "disagree": 0}, "on_each_pair's_order": {"agree": 0, "disagree": 0, "too_close_to_tell": 6}, "mean_difference": -0.125, "mean_absolute_difference_as_percent_of_the_mean_size": 0.2, "mean_absolute_difference_in_changes_between_members_as_percent_of_their_mean_size": null}, "LDA against r²SCAN+rVV10": {"on_each_member's_sign": {"agree": 4, "disagree": 0}, "on_each_pair's_order": {"agree": 0, "disagree": 0, "too_close_to_tell": 6}, "mean_difference": -0.425, "mean_absolute_difference_as_percent_of_the_mean_size": 0.6, "mean_absolute_difference_in_changes_between_members_as_percent_of_their_mean_size": null}}}]}